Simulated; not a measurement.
{"material": "amorphous SiO₂/largely crystalline HfO₂ with an oxide layer of 50% Al and 50% In", "family": "dipole layers between amorphous silica and largely crystalline hafnia", "design": {"dopant": "Al", "codopant": "In", "share": 50}, "added_cations_1e14_per_cm2": {"Al": 3.63, "In": 3.63}, "method": "Learned potentials made this structure. NEP89 quenched the two films, and PET-MAD relaxed them, and then, with every mass set to 25 u, melted the middle of the stack at 5000 K, held it at 3200 K for 4.5 ps, cooled it to 1400 K in 9 ps and then to 100 K, and relaxed it. r²SCAN at 500 eV (PAW, Γ point, dipole correction) then relaxed it for up to 12 steps, towards 0.12 eV/Å. Atoms tagged 0 stayed where the potentials put them, and those tagged 2 moved as one body. The undoped stacks' and crystalline oxides' values were calculated beforehand in the DFT code, with the same PAW files. A threshold shift is the vacuum step of a blank, which is the same stack with a layer of HfO₂, less this stack's.", "check_against_measurements": "This method missed its check: for six elements, differences between mean shifts were 0.32 V off, where 0.25 was allowed and predicting no change gives 0.44. That supports a large change's direction, and not its size. The other quantities are unchecked. Measured with Al alone, in other stacks: +40 mV for each 10¹⁴/cm² (Suarez-Segovia et al., IEEE Electron Device Letters), and +0.12 V for 0.56 nm of its oxide (Zheng et al., IEEE Transactions on Electron Devices, 2022). No measured shift was compared for In.", "limits": "There is no silicon channel, gate metal or fixed charge, and the layer was put at the interface by hand. The potentials have no explicit long-range electrostatics. PET-MAD's energies favour large dipoles more than r²SCAN's do, so it probably exaggerates differences between layers. The slab's free faces can set its gap. The melt's height is fixed by an assumed volume for each oxide, which the added thickness mostly repeats.", "note": "This is one small glass. Its step scatters from glass to glass by 0.6 to 1.2 V, depending on the layer, so only the mean of many is a prediction. A state's shares are as the DFT code divides it among the atoms, and another division would give other shares.", "zero_of_the_shifts": "The blank only adds HfO₂ to HfO₂, which should shift nothing, yet its vacuum step lies 0.26 ± 0.05 V from that of the stack with no layer, for an unknown cause. So the zero of these shifts is unsure by about that much, and those from the blank were mostly more negative than the measured ones.", "threshold_shift_of_all_cells_V": {"mean": 0.037, "standard_error": 0.075, "cells": 128, "mean_from_the_stack_with_no_layer": 0.302}, "r2SCAN": {"vacuum_step_hafnia_less_silica_eV": -3.16, "slab_gap_eV": 2.787, "highest_filled_state_shares": {"Si": 0.01, "O": 0.95, "Hf": 0.0, "Al": 0.02, "In": 0.02}, "lowest_empty_state_shares": {"Si": 0.02, "O": 0.48, "Hf": 0.07, "Al": 0.0, "In": 0.42}, "threshold_shift_V": 1.467, "largest_force_left_eV_per_angstrom": 0.119, "dopants": {"Al": {"effective_coordination_number": 3.89, "oxygen_bond_angstrom": 1.746, "share_of_its_oxygens_on_Si": 0.36, "share_of_its_oxygens_on_Hf": 0.5}, "In": {"effective_coordination_number": 4.33, "oxygen_bond_angstrom": 2.091, "share_of_its_oxygens_on_Si": 0.53, "share_of_its_oxygens_on_Hf": 0.47}}, "Si_O_Si_bridges": 41, "oxygens_on_one_Si": 14, "O_O_bonds": 0}, "structure_from_the_learned_potentials": {"cell_angstrom": [10.5, 10.5, 29.0], "elements": "Si O O O O O Si O O O O O Si Si O Si O O O Si O O O Si O Si Si Si O O Si Si O Si Si Si O O O Si Si O Si O O Si O O O O O Si O Si O O O O Si O Si O Si O O O O O O O O O O O O O O O Hf Hf O O O O O Hf Hf Hf Hf O O O O O O O Hf O Hf Hf O Hf O Hf Hf O O O O O Hf O O O O O O Hf O O O Hf O O Hf Hf O Hf O O Hf O Hf Hf O Hf O O O O O O Hf Hf O Al O In O In Al O O O Al In O O O In O O O Al", "tags": "11011111001111111000010010000111011000100000100000101010101000101110011111122212122121211121221121222221222111211212211212111112221221221112221111111111111111111111", "positions_angstrom": [[0.518, 0.71, 11.428], [10.159, 9.912, 11.677], [5.498, 1.942, 7.901], [5.663, 8.092, 12.596], [10.463, 3.904, 12.425], [3.154, 6.745, 10.712], [2.125, 6.355, 9.519], [8.573, 8.552, 14.493], [8.62, 5.064, 6.801], [3.021, 6.167, 8.107], [1.932, 0.159, 10.847], [9.457, 6.103, 11.532], [5.964, 8.867, 11.109], [3.754, 0.486, 14.234], [5.407, 0.586, 14.388], [0.315, 5.275, 11.63], [6.787, 5.477, 11.098], [2.45, 4.68, 5.898], [6.457, 4.384, 8.13], [3.416, 8.642, 6.362], [3.221, 0.674, 7.541], [8.385, 6.058, 9.21], [1.993, 8.897, 7.158], [6.089, 3.212, 7.079], [4.605, 6.978, 17.99], [8.752, 9.887, 7.423], [2.376, 6.126, 6.592], [6.188, 8.374, 7.913], [5.011, 3.895, 6.075], [3.894, 1.539, 10.013], [2.962, 6.012, 12.161], [3.5, 0.39, 11.119], [9.232, 0.253, 6.124], [8.037, 6.382, 10.773], [4.838, 6.392, 16.486], [0.744, 7.982, 7.685], [3.233, 3.182, 7.894], [9.786, 8.64, 7.596], [1.073, 7.553, 9.209], [7.53, 5.58, 7.917], [8.826, 3.444, 6.702], [0.48, 1.343, 7.741], [0.002, 1.269, 6.182], [3.533, 9.895, 5.332], [1.169, 5.164, 10.204], [3.462, 3.5, 6.294], [7.404, 2.807, 6.231], [4.726, 8.61, 7.295], [8.807, 0.345, 8.742], [3.287, 2.171, 5.388], [6.788, 10.157, 11.703], [3.953, 1.818, 8.443], [5.884, 2.25, 11.911], [2.821, 0.724, 5.935], [0.777, 1.538, 12.834], [9.991, 2.781, 5.775], [3.552, 0.888, 12.696], [9.069, 2.975, 8.244], [5.144, 7.161, 13.748], [6.768, 6.92, 7.495], [9.789, 1.638, 8.802], [0.836, 6.633, 6.754], [0.547, 2.945, 13.605], [7.237, 9.408, 7.249], [4.423, 9.594, 10.993], [10.362, 1.739, 10.31], [7.994, 0.905, 13.575], [3.229, 7.18, 5.681], [1.272, 0.677, 5.421], [7.693, 7.932, 11.202], [1.734, 3.67, 14.389], [6.044, 8.493, 9.51], [3.578, 5.585, 19.985], [2.433, 8.179, 17.219], [4.346, 10.429, 17.215], [10.088, 5.423, 23.619], [2.031, 5.428, 23.658], [7.599, 3.68, 21.85], [4.335, 0.1, 19.235], [0.883, 0.173, 23.239], [6.024, 9.068, 19.513], [10.126, 3.672, 21.662], [2.032, 8.922, 23.658], [0.168, 0.325, 16.723], [4.833, 5.434, 23.6], [9.69, 2.121, 17.012], [3.464, 8.927, 22.124], [4.414, 3.789, 19.469], [5.722, 7.104, 19.634], [2.248, 0.199, 18.574], [4.834, 1.934, 23.602], [8.818, 8.994, 20.055], [10.125, 7.174, 21.662], [4.874, 7.179, 21.642], [3.815, 1.918, 20.042], [9.289, 0.959, 18.857], [8.716, 5.43, 22.146], [7.532, 6.794, 18.836], [8.716, 1.93, 22.146], [0.884, 7.175, 23.241], [7.601, 7.182, 21.851], [6.124, 0.182, 23.234], [4.833, 8.932, 23.598], [2.212, 10.158, 16.564], [0.885, 3.674, 23.241], [2.345, 0.174, 21.84], [4.873, 3.678, 21.645], [0.875, 8.832, 15.33], [7.741, 9.835, 17.046], [9.69, 7.613, 17.419], [6.126, 3.681, 23.233], [3.389, 5.737, 15.958], [0.927, 5.89, 19.143], [7.273, 5.432, 23.663], [9.072, 5.352, 20.052], [2.348, 3.678, 21.843], [10.088, 8.93, 23.618], [9.504, 9.022, 16.075], [1.384, 6.077, 12.594], [2.035, 1.924, 23.658], [3.575, 8.736, 19.995], [6.126, 7.182, 23.23], [7.42, 3.766, 14.048], [7.783, 1.987, 16.179], [9.723, 7.28, 19.35], [3.116, 3.497, 15.814], [6.089, 5.37, 16.504], [3.465, 1.927, 22.126], [7.276, 1.934, 23.668], [7.598, 0.184, 21.852], [0.161, 3.958, 19.343], [7.273, 8.933, 23.664], [3.464, 5.429, 22.126], [7.602, 10.233, 18.952], [2.345, 7.177, 21.839], [8.716, 8.933, 22.145], [0.854, 2.18, 20.0], [8.832, 3.672, 18.292], [5.76, 5.69, 13.783], [4.872, 0.18, 21.645], [10.093, 1.924, 23.615], [10.124, 0.17, 21.659], [2.419, 7.356, 19.022], [0.545, 0.287, 19.671], [5.086, 7.589, 15.352], [7.761, 4.988, 18.846], [3.508, 7.028, 13.385], [2.379, 7.5, 15.104], [9.946, 2.619, 14.847], [6.131, 0.677, 16.4], [8.235, 2.341, 14.469], [4.863, 3.334, 15.082], [0.87, 8.575, 19.553], [3.239, 9.547, 14.762], [6.41, 0.956, 12.825], [8.541, 9.319, 12.627], [6.144, 4.77, 19.417], [0.713, 3.276, 17.505], [2.926, 1.384, 15.383], [5.719, 4.171, 12.113], [3.7, 4.628, 12.206], [6.155, 1.096, 18.727], [3.653, 3.541, 17.732], [6.188, 4.466, 14.994]]}, "structure_after_r2SCAN": {"cell_angstrom": [10.5, 10.5, 29.0], "elements": "Si O O O O O Si O O O O O Si Si O Si O O O Si O O O Si O Si Si Si O O Si Si O Si Si Si O O O Si Si O Si O O Si O O O O O Si O Si O O O O Si O Si O Si O O O O O O O O O O O O O O O Hf Hf O O O O O Hf Hf Hf Hf O O O O O O O Hf O Hf Hf O Hf O Hf Hf O O O O O Hf O O O O O O Hf O O O Hf O O Hf Hf O Hf O O Hf O Hf Hf O Hf O O O O O O Hf Hf O Al O In O In Al O O O Al In O O O In O O O Al", "tags": "11011111001111111000010010000111011000100000100000101010101000101110011111122212122121211121221121222221222111211212211212111112221221221112221111111111111111111111", "positions_angstrom": [[0.692, 0.71, 11.356], [10.402, 9.897, 11.712], [5.498, 1.942, 7.901], [5.902, 8.099, 12.478], [10.637, 3.927, 12.414], [3.192, 6.851, 10.643], [2.144, 6.4, 9.49], [8.9, 8.484, 14.38], [8.62, 5.064, 6.801], [3.021, 6.167, 8.107], [2.099, 0.153, 10.775], [9.495, 6.055, 11.534], [6.12, 8.942, 11.049], [4.064, 0.563, 14.112], [5.714, 0.673, 14.221], [0.4, 5.312, 11.622], [6.771, 5.691, 10.993], [2.45, 4.68, 5.898], [6.457, 4.384, 8.13], [3.416, 8.642, 6.362], [3.221, 0.674, 7.541], [8.478, 6.023, 9.161], [1.993, 8.897, 7.158], [6.089, 3.212, 7.079], [5.051, 7.079, 17.757], [8.752, 9.887, 7.423], [2.376, 6.126, 6.592], [6.188, 8.374, 7.913], [5.011, 3.895, 6.075], [4.0, 1.62, 10.02], [3.041, 6.052, 12.046], [3.641, 0.448, 11.091], [9.232, 0.253, 6.124], [8.14, 6.434, 10.693], [5.164, 6.42, 16.269], [0.744, 7.982, 7.685], [3.233, 3.182, 7.894], [9.786, 8.64, 7.596], [1.064, 7.572, 9.215], [7.53, 5.58, 7.917], [8.826, 3.444, 6.702], [0.48, 1.343, 7.741], [0.002, 1.269, 6.182], [3.533, 9.895, 5.332], [1.237, 5.194, 10.2], [3.462, 3.5, 6.294], [7.404, 2.807, 6.231], [4.726, 8.61, 7.295], [8.807, 0.345, 8.742], [3.287, 2.171, 5.388], [6.998, 10.208, 11.619], [3.953, 1.818, 8.443], [6.219, 2.361, 11.763], [2.821, 0.724, 5.935], [1.058, 1.578, 12.705], [9.991, 2.781, 5.775], [3.747, 1.036, 12.623], [9.069, 2.975, 8.244], [5.366, 7.111, 13.56], [6.768, 6.92, 7.495], [9.789, 1.638, 8.802], [0.836, 6.633, 6.754], [0.868, 2.964, 13.49], [7.237, 9.408, 7.249], [4.596, 9.679, 11.023], [10.43, 1.71, 10.291], [8.275, 0.948, 13.476], [3.229, 7.18, 5.681], [1.272, 0.677, 5.421], [7.919, 8.013, 11.05], [2.072, 3.703, 14.222], [6.081, 8.482, 9.502], [4.197, 5.64, 19.739], [2.864, 8.226, 16.975], [4.821, 10.427, 17.008], [10.689, 5.474, 23.344], [2.632, 5.48, 23.384], [8.2, 3.732, 21.576], [4.821, 0.148, 19.022], [1.484, 0.225, 22.964], [6.555, 9.123, 19.324], [10.726, 3.724, 21.387], [2.633, 8.974, 23.384], [0.599, 0.338, 17.035], [5.434, 5.486, 23.325], [10.098, 2.202, 16.874], [4.064, 8.979, 21.849], [5.009, 3.819, 19.215], [6.24, 7.154, 19.357], [2.8, 0.232, 18.43], [5.435, 1.986, 23.327], [9.422, 9.109, 19.745], [10.726, 7.226, 21.388], [5.475, 7.231, 21.367], [4.354, 1.982, 19.806], [9.573, 1.256, 18.871], [9.317, 5.482, 21.872], [8.074, 6.89, 18.584], [9.316, 1.982, 21.871], [1.484, 7.227, 22.966], [8.202, 7.234, 21.576], [6.725, 0.234, 22.959], [5.434, 8.984, 23.323], [2.648, 10.233, 16.457], [1.486, 3.726, 22.966], [2.946, 0.226, 21.566], [5.474, 3.729, 21.371], [1.215, 9.097, 15.203], [8.23, 9.916, 16.919], [10.226, 7.518, 17.137], [6.726, 3.733, 22.958], [3.685, 5.784, 15.832], [1.508, 5.93, 18.905], [7.874, 5.484, 23.388], [9.64, 5.41, 19.782], [2.948, 3.729, 21.569], [10.689, 8.982, 23.343], [9.847, 8.99, 15.927], [1.485, 6.142, 12.566], [2.636, 1.976, 23.383], [4.123, 8.756, 19.748], [6.726, 7.234, 22.956], [7.825, 3.83, 14.009], [8.2, 1.998, 16.066], [10.281, 7.343, 19.082], [3.384, 3.568, 15.718], [6.41, 5.405, 16.276], [4.065, 1.979, 21.852], [7.876, 1.985, 23.394], [8.198, 0.236, 21.577], [0.74, 4.027, 19.037], [7.874, 8.985, 23.389], [4.064, 5.481, 21.851], [8.056, 10.384, 18.812], [2.946, 7.229, 21.564], [9.316, 8.985, 21.87], [1.374, 2.212, 19.623], [9.388, 3.836, 17.96], [5.911, 5.611, 13.572], [5.473, 0.232, 21.37], [10.694, 1.976, 23.34], [10.724, 0.222, 21.384], [2.972, 7.387, 18.772], [0.95, 0.326, 19.286], [5.393, 7.594, 15.129], [8.322, 5.105, 18.577], [3.717, 7.015, 13.24], [2.652, 7.634, 14.93], [10.329, 2.559, 14.76], [6.556, 0.72, 16.19], [8.606, 2.383, 14.353], [5.137, 3.339, 14.974], [1.408, 8.613, 19.262], [3.613, 9.596, 14.605], [6.711, 1.063, 12.684], [8.727, 9.293, 12.52], [6.718, 4.848, 19.14], [1.231, 3.34, 17.165], [3.242, 1.426, 15.295], [5.733, 4.228, 11.803], [3.741, 4.644, 11.978], [6.577, 1.201, 18.488], [4.04, 3.634, 17.6], [6.468, 4.451, 14.794]]}, "run_times": ["melt and quench of 2 cells with the learned potential PET-MAD, 64 runs (164 atoms): 1,983 to 5,738 s each on 4 vCPUs (AMD EPYC, Intel Xeon).", "r²SCAN relaxation, 128 runs (164 atoms): 97 to 1,461 s each on 16 vCPUs (AMD EPYC, Intel Xeon).", "HSE06 single point, 4 runs (164 atoms): 412 to 609 s each on 16 vCPUs (AMD EPYC)."]}